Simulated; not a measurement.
{"pair": "S–Ti", "atomic_numbers": [16, 22], "series": ["Short-range repulsion between S and another atom", "Short-range repulsion between Ti and another atom"], "about": "The energy of two neutral atoms as they're pushed together, over that of the separate atoms in the same method. It sets how an ion scatters and slows in plasma etching, sputtering and implantation. Each value is that of the lowest electronic state found with the nuclei at rest. A real collision can be too fast to stay in that state, and can eject electrons, and in a solid the neighbours change the last few eV.", "method": "All-electron calculations in PySCF, spin-unrestricted, with scalar relativity (spin-free X2C), Gaussian nuclei, density fitting and no spin–orbit coupling. The basis is Dyall's uncontracted all-electron triple-zeta one, to which we added even-tempered diffuse functions, and d and f functions in its gaps. It has no counterpoise correction. Of the functionals, r²SCAN is the main one, and only ωB97M-V has a term for dispersion.", "search": "At each distance r²SCAN searched the spins and the numbers of filled σ, π, δ and φ orbitals, in the like double-zeta basis, with real orbitals and the symmetry C2v. It moved one electron at a time, tried the neighbouring distances' configurations and orbitals, and tried opposite spins on the two atoms. The other methods ranked up to twelve of its configurations within 2 eV of its lowest, in that basis. Its own lowest few and each of theirs were then run in the triple-zeta basis, where each method gives its lowest. They all start from r²SCAN's orbitals, so they can miss a state that it puts higher or lacks, as where Hartree–Fock would part the two spins further, or slide into another of the same symmetry. No solution's stability was tested, so one may be a saddle point, and too high. For each free atom, up to eight within 2 eV were run in every method. A d-block atom was also run from every high-spin filling of its s and d orbitals, and of their hybrids. Under about 100 eV, Hartree–Fock then made a like search of its own for the pair, and gives the lower of its two results. MP2 and CCSD(T) weren't run on that search's states.", "correlated_methods": "CCSD(T) is unrestricted MP2 in the triple-zeta basis, plus the difference between CCSD(T) and MP2 in the double-zeta one, without its highest empty orbitals. For the pair it's the lowest over the configurations that are lowest in r²SCAN, ωB97M-V or MP2. A run with an amplitude over 0.6 has broken down, and isn't counted, for the pair or for an atom. CCSD(T) also needs the same Hartree–Fock determinant in both bases. So under 100 eV it isn't given where a jump in the difference between their MP2 correlation energies suggests otherwise, as at about 0.2% of points. MP2 and CCSD(T) correlate the outer 36 of the 38 electrons, and are given only at distances where a gap still lies between those and the rest. In MP2 tests of four heavy pairs that freeze shallow shells, that raised the repulsion by up to 4% at 20 to 110 eV, and by up to 16% at a few eV.", "formulas": "ZBL, Kr–C and Molière aren't calculations of this pair. They're the general screened Coulomb formulas that simulators of sputtering and implantation use, with the last two on Firsov's screening length, as in SDTrimSP's manual (Mutzke et al., report IPP 2019-02).", "numerical_checks": "A sample of 89 pairs was searched again, about twice as widely. Atoms with open d shells are the hardest to search, and there is one such atom in 39 of those pairs, and two in 14. Of the sample's 1845 distances, the second search was over 0.05 eV lower at 5 (at worst by 0.08 eV, for Mg–La at 2.2 Å, or 4% of its energy of 2.11 eV), and the first at 4 (at worst by 0.12 eV, for Br–Zr at 2 Å, or 7.1% of its energy of -1.67 eV). At 24 test geometries of 12 pairs, a much finer grid, exact integrals on the same density, and dropping fewer nearly dependent functions each moved r²SCAN's repulsion by at most 0.004 eV, and at most 0.7%.", "lab_check": "This sort of pair hasn't been checked against measurements, which we have only for pairs of noble gases. Pairs of noble gases missed our check against 26 curves of 14 pairs, which were fitted to the scattering of fast beams between 1954 and 1974, and mostly come from one review (Leonas, Sov. Phys. Usp. 15, 266 (1973)). At the middles of those curves, from 0.4 to 78 eV, r²SCAN's closest approach is off by a mean 5.4% (the mark was 5%, the signed mean is +3.7% and the worst 13%), CCSD(T)'s by 5.4% and the ZBL formula's by 9.7%. In its changes between pairs, of a mean 0.61 Å, r²SCAN is off by 21% (the mark was a third), with the right sign in 219 of the 222 over 0.1 Å.", "doubts": ["CCSD(T) puts the free Ti atom's configuration that is lowest in r²SCAN 0.9 eV over another. So the two methods' curves end in unlike atoms, and r²SCAN's last few eV are less sure, as are the formulas' errors against them."], "free_atoms_in_r²SCAN": {"S": {"spin": 2, "highest_filled_level_eV": -6.39}, "Ti": {"spin": 4, "highest_filled_level_eV": -2.77, "spin_in_other_methods": {"PBE0": 2, "ωB97M-V": 2, "Hartree–Fock": 2, "MP2": 2, "CCSD(T)": 2}}}, "energies_eV": [{"distance_Å": 0.15, "r²SCAN": 12026.0, "LDA": 12008.2, "PBE0": 12023.6, "ωB97M-V": 12028.3, "Hartree–Fock": 12036.4, "MP2": 12026.0, "CCSD(T)": 12027.5, "ZBL": 11820.7, "Kr–C": 12037.4, "Molière": 11544.7}, {"distance_Å": 0.2, "r²SCAN": 6899.0, "LDA": 6882.8, "PBE0": 6896.4, "ωB97M-V": 6900.5, "Hartree–Fock": 6907.6, "MP2": 6897.9, "CCSD(T)": 6899.4, "ZBL": 6805.7, "Kr–C": 7003.1, "Molière": 6761.2}, {"distance_Å": 0.25, "r²SCAN": 4417.1, "LDA": 4401.7, "PBE0": 4414.2, "ωB97M-V": 4418.0, "Hartree–Fock": 4425.2, "MP2": 4416.0, "CCSD(T)": 4417.5, "ZBL": 4254.8, "Kr–C": 4442.4, "Molière": 4351.5}, {"distance_Å": 0.3, "r²SCAN": 2967.2, "LDA": 2954.7, "PBE0": 2965.5, "ωB97M-V": 2968.6, "Hartree–Fock": 2976.2, "MP2": 2967.8, "CCSD(T)": 2969.6, "ZBL": 2811.3, "Kr–C": 2980.1, "Molière": 2986.4}, {"distance_Å": 0.35, "r²SCAN": 2023.1, "LDA": 2012.8, "PBE0": 2021.8, "ωB97M-V": 2024.1, "Hartree–Fock": 2029.6, "MP2": 2022.4, "CCSD(T)": 2024.1, "ZBL": 1935.0, "Kr–C": 2079.5, "Molière": 2145.6}, {"distance_Å": 0.4, "r²SCAN": 1426.6, "LDA": 1417.9, "PBE0": 1425.7, "ωB97M-V": 1427.4, "Hartree–Fock": 1432.5, "MP2": 1425.4, "CCSD(T)": 1427.0, "ZBL": 1375.1, "Kr–C": 1494.5, "Molière": 1593.8}, {"distance_Å": 0.45, "r²SCAN": 1040.9, "LDA": 1033.0, "PBE0": 1040.2, "ωB97M-V": 1041.5, "Hartree–Fock": 1046.7, "MP2": 1039.6, "CCSD(T)": 1041.2, "ZBL": 1002.7, "Kr–C": 1099.5, "Molière": 1213.7}, {"distance_Å": 0.5, "r²SCAN": 780.2, "LDA": 772.2, "PBE0": 779.6, "ωB97M-V": 781.0, "Hartree–Fock": 787.1, "MP2": 779.7, "CCSD(T)": 781.3, "ZBL": 746.8, "Kr–C": 824.5, "Molière": 941.6}, {"distance_Å": 0.6, "r²SCAN": 467.0, "LDA": 461.3, "PBE0": 466.6, "ωB97M-V": 468.2, "Hartree–Fock": 473.0, "MP2": 467.0, "CCSD(T)": 468.4, "ZBL": 435.8, "Kr–C": 485.7, "Molière": 589.8}, {"distance_Å": 0.7, "r²SCAN": 298.2, "LDA": 293.3, "PBE0": 298.0, "ωB97M-V": 299.2, "Hartree–Fock": 304.2, "MP2": 298.6, "CCSD(T)": 299.5, "ZBL": 267.8, "Kr–C": 300.4, "Molière": 383.1}, {"distance_Å": 0.8, "r²SCAN": 186.6, "LDA": 182.4, "PBE0": 186.3, "ωB97M-V": 187.2, "Hartree–Fock": 191.8, "MP2": 185.3, "CCSD(T)": 187.6, "ZBL": 171.0, "Kr–C": 193.0, "Molière": 255.0}, {"distance_Å": 0.9, "r²SCAN": 113.2, "LDA": 109.7, "PBE0": 113.3, "ωB97M-V": 114.2, "Hartree–Fock": 119.0, "MP2": 113.0, "CCSD(T)": 114.4, "ZBL": 112.5, "Kr–C": 127.7, "Molière": 172.7}, {"distance_Å": 1.0, "r²SCAN": 69.44, "LDA": 65.95, "PBE0": 69.6, "ωB97M-V": 70.31, "Hartree–Fock": 75.42, "MP2": 69.01, "CCSD(T)": 70.65, "ZBL": 75.75, "Kr–C": 86.49, "Molière": 118.5}, {"distance_Å": 1.1, "r²SCAN": 43.93, "LDA": 40.54, "PBE0": 44.02, "ωB97M-V": 44.45, "Hartree–Fock": 49.62, "MP2": 42.95, "CCSD(T)": 44.84, "ZBL": 52.04, "Kr–C": 59.68, "Molière": 82.15}, {"distance_Å": 1.2, "r²SCAN": 27.97, "LDA": 25.29, "PBE0": 28.18, "ωB97M-V": 28.58, "Hartree–Fock": 33.08, "MP2": 27.59, "CCSD(T)": 28.82, "ZBL": 36.36, "Kr–C": 41.8, "Molière": 57.44}, {"distance_Å": 1.3, "r²SCAN": 17.27, "LDA": 14.52, "PBE0": 17.15, "ωB97M-V": 17.34, "Hartree–Fock": 22.04, "MP2": 16.64, "CCSD(T)": 17.45, "ZBL": 25.8, "Kr–C": 29.62, "Molière": 40.45}, {"distance_Å": 1.4, "r²SCAN": 9.303, "LDA": 6.8, "PBE0": 9.223, "ωB97M-V": 9.4, "Hartree–Fock": 13.98, "MP2": 8.673, "CCSD(T)": 9.48, "ZBL": 18.56, "Kr–C": 21.19, "Molière": 28.65}, {"distance_Å": 1.5, "r²SCAN": 3.824, "LDA": 1.638, "PBE0": 3.936, "ωB97M-V": 4.097, "Hartree–Fock": 8.55, "MP2": 3.338, "CCSD(T)": 4.131, "ZBL": 13.52, "Kr–C": 15.28, "Molière": 20.4}, {"distance_Å": 1.6, "r²SCAN": 0.1, "LDA": -1.736, "PBE0": 0.299, "ωB97M-V": 0.611, "Hartree–Fock": 4.497, "MP2": -0.155, "CCSD(T)": 0.593, "ZBL": 9.965, "Kr–C": 11.09, "Molière": 14.59}, {"distance_Å": 1.8, "r²SCAN": -3.876, "LDA": -5.387, "PBE0": -3.645, "ωB97M-V": -3.148, "Hartree–Fock": 0.017, "MP2": -3.517, "CCSD(T)": -3.045, "ZBL": 5.59, "Kr–C": 5.93, "Molière": 7.547}], "closest_approach": {"about": "The turning point of a head-on collision with that energy in the centre-of-mass frame, by interpolating each method's energies.", "values": [{"energy_eV": 1, "distance_Å": {"r²SCAN": 1.572, "LDA": 1.516, "PBE0": 1.577, "ωB97M-V": 1.586, "Hartree–Fock": 1.693, "MP2": 1.561, "CCSD(T)": 1.586, "ZBL": 2.481, "Kr–C": 2.394, "Molière": 2.435}, "formulas'_errors_in_%_of_r²SCAN's_distance": {"ZBL": 57.9, "Kr–C": 52.3, "Molière": 54.9}, "of_the_methods_but_Hartree–Fock": {"spread_in_%_of_r²SCAN's_distance": 4.5, "against_ZBL": "all stop the atoms closer together"}}, {"energy_eV": 3, "distance_Å": {"r²SCAN": 1.519, "LDA": 1.469, "PBE0": 1.522, "ωB97M-V": 1.527, "Hartree–Fock": 1.634, "MP2": 1.508, "CCSD(T)": 1.528, "ZBL": 2.031, "Kr–C": 2.024, "Molière": 2.086}, "formulas'_errors_in_%_of_r²SCAN's_distance": {"ZBL": 33.7, "Kr–C": 33.2, "Molière": 37.4}, "of_the_methods_but_Hartree–Fock": {"spread_in_%_of_r²SCAN's_distance": 3.8, "against_ZBL": "all stop the atoms closer together"}}, {"energy_eV": 10, "distance_Å": {"r²SCAN": 1.39, "LDA": 1.354, "PBE0": 1.388, "ωB97M-V": 1.391, "Hartree–Fock": 1.47, "MP2": 1.38, "CCSD(T)": 1.392, "ZBL": 1.599, "Kr–C": 1.633, "Molière": 1.714}, "formulas'_errors_in_%_of_r²SCAN's_distance": {"ZBL": 15.1, "Kr–C": 17.5, "Molière": 23.4}, "of_the_methods_but_Hartree–Fock": {"spread_in_%_of_r²SCAN's_distance": 2.7, "against_ZBL": "all stop the atoms closer together"}}, {"energy_eV": 30, "distance_Å": {"r²SCAN": 1.185, "LDA": 1.165, "PBE0": 1.186, "ωB97M-V": 1.189, "Hartree–Fock": 1.224, "MP2": 1.182, "CCSD(T)": 1.191, "ZBL": 1.256, "Kr–C": 1.296, "Molière": 1.387}, "formulas'_errors_in_%_of_r²SCAN's_distance": {"ZBL": 6.0, "Kr–C": 9.4, "Molière": 17.0}, "of_the_methods_but_Hartree–Fock": {"spread_in_%_of_r²SCAN's_distance": 2.2, "against_ZBL": "all stop the atoms closer together"}}, {"energy_eV": 100, "distance_Å": {"r²SCAN": 0.925, "LDA": 0.918, "PBE0": 0.925, "ωB97M-V": 0.927, "Hartree–Fock": 0.937, "MP2": 0.925, "CCSD(T)": 0.928, "ZBL": 0.929, "Kr–C": 0.962, "Molière": 1.046}, "formulas'_errors_in_%_of_r²SCAN's_distance": {"ZBL": 0.4, "Kr–C": 4.0, "Molière": 13.1}, "of_the_methods_but_Hartree–Fock": {"spread_in_%_of_r²SCAN's_distance": 1.0, "against_ZBL": "all stop the atoms closer together"}}, {"energy_eV": 300, "distance_Å": {"r²SCAN": 0.699, "LDA": 0.695, "PBE0": 0.699, "ωB97M-V": 0.699, "Hartree–Fock": 0.703, "MP2": 0.699, "CCSD(T)": 0.7, "ZBL": 0.676, "Kr–C": 0.7, "Molière": 0.759}, "formulas'_errors_in_%_of_r²SCAN's_distance": {"ZBL": -3.3, "Kr–C": 0.2, "Molière": 8.7}, "of_the_methods_but_Hartree–Fock": {"spread_in_%_of_r²SCAN's_distance": 0.6, "against_ZBL": "all stop the atoms farther apart"}}, {"energy_eV": 1000, "distance_Å": {"r²SCAN": 0.4567, "LDA": 0.4554, "PBE0": 0.4566, "ωB97M-V": 0.4568, "Hartree–Fock": 0.4577, "MP2": 0.4565, "CCSD(T)": 0.4568, "ZBL": 0.4504, "Kr–C": 0.4661, "Molière": 0.4879}, "formulas'_errors_in_%_of_r²SCAN's_distance": {"ZBL": -1.4, "Kr–C": 2.1, "Molière": 6.8}, "of_the_methods_but_Hartree–Fock": {"spread_in_%_of_r²SCAN's_distance": 0.3, "against_ZBL": "all stop the atoms farther apart"}}, {"energy_eV": 3000, "distance_Å": {"r²SCAN": 0.2986, "LDA": 0.298, "PBE0": 0.2985, "ωB97M-V": 0.2986, "Hartree–Fock": 0.299, "MP2": 0.2986, "CCSD(T)": 0.2987, "ZBL": 0.2918, "Kr–C": 0.2991, "Molière": 0.2994}, "formulas'_errors_in_%_of_r²SCAN's_distance": {"ZBL": -2.3, "Kr–C": 0.2, "Molière": 0.3}, "of_the_methods_but_Hartree–Fock": {"spread_in_%_of_r²SCAN's_distance": 0.2, "against_ZBL": "all stop the atoms farther apart"}}]}, "momentum_transfer_cross_section": {"about": "The classical scattering integral of 1 − cos θ over the impact area, at that energy in the centre-of-mass frame, by our own quadrature. A calculated curve counts only where it's positive, so the pair's attraction is left out. The nuclear stopping is the energy that the moving atom loses to one at rest, integrated over the impact area, and so is that area times half its loss in a head-on collision. It's for the elements' mean masses, and leaves out electronic stopping.", "values": [{"energy_eV": 100, "area_Å²": {"r²SCAN": 3.18, "LDA": 3.12, "PBE0": 3.19, "ωB97M-V": 3.2, "Hartree–Fock": 3.31, "MP2": 3.17, "CCSD(T)": 3.21, "ZBL": 3.28, "Kr–C": 3.52, "Molière": 4.13}, "formulas'_errors_in_%_of_r²SCAN's_area": {"ZBL": 3.1, "Kr–C": 10.7, "Molière": 29.6}, "nuclear_stopping": {"S on Ti": {"energy_in_the_laboratory_eV": 167, "eV_Å²": {"r²SCAN": 256.0, "ZBL": 263.0}}, "Ti on S": {"energy_in_the_laboratory_eV": 249, "eV_Å²": {"r²SCAN": 381.0, "ZBL": 393.0}}}}, {"energy_eV": 300, "area_Å²": {"r²SCAN": 1.91, "LDA": 1.89, "PBE0": 1.9, "ωB97M-V": 1.91, "Hartree–Fock": 1.93, "MP2": 1.9, "CCSD(T)": 1.91, "ZBL": 1.8, "Kr–C": 1.94, "Molière": 2.3}, "formulas'_errors_in_%_of_r²SCAN's_area": {"ZBL": -5.3, "Kr–C": 1.7, "Molière": 20.7}, "nuclear_stopping": {"S on Ti": {"energy_in_the_laboratory_eV": 501, "eV_Å²": {"r²SCAN": 459.0, "ZBL": 434.0}}, "Ti on S": {"energy_in_the_laboratory_eV": 748, "eV_Å²": {"r²SCAN": 685.0, "ZBL": 648.0}}}}, {"energy_eV": 1000, "area_Å²": {"r²SCAN": 0.885, "LDA": 0.879, "PBE0": 0.884, "ωB97M-V": 0.886, "Hartree–Fock": 0.89, "MP2": 0.885, "CCSD(T)": 0.886, "ZBL": 0.843, "Kr–C": 0.905, "Molière": 1.03}, "formulas'_errors_in_%_of_r²SCAN's_area": {"ZBL": -4.7, "Kr–C": 2.3, "Molière": 16.5}, "nuclear_stopping": {"S on Ti": {"energy_in_the_laboratory_eV": 1670, "eV_Å²": {"r²SCAN": 710.0, "ZBL": 676.0}}, "Ti on S": {"energy_in_the_laboratory_eV": 2493, "eV_Å²": {"r²SCAN": 1060.0, "ZBL": 1010.0}}}}, {"energy_eV": 3000, "area_Å²": {"r²SCAN": 0.391, "LDA": 0.39, "PBE0": 0.391, "ωB97M-V": 0.391, "Hartree–Fock": 0.392, "MP2": 0.391, "CCSD(T)": 0.391, "ZBL": 0.376, "Kr–C": 0.4, "Molière": 0.42}, "formulas'_errors_in_%_of_r²SCAN's_area": {"ZBL": -3.8, "Kr–C": 2.2, "Molière": 7.3}, "nuclear_stopping": {"S on Ti": {"energy_in_the_laboratory_eV": 5009, "eV_Å²": {"r²SCAN": 941.0, "ZBL": 906.0}}, "Ti on S": {"energy_in_the_laboratory_eV": 7479, "eV_Å²": {"r²SCAN": 1410.0, "ZBL": 1350.0}}}}]}, "electronic_states": {"about": "In r²SCAN. The screening is the energy as a share of the bare nuclei's repulsion. The spin is the excess of electrons with one spin over those with the other, or 2S. Where S² is well over S(S + 1), the determinant mixes several spin states, and its spin needn't be the true ground state's. Other methods' spins are given where their lowest configuration's differs. A dipole is positive if the second atom's end is. The next configuration's energy is over the lowest's, and is given only where one that was run lies within 1 eV. It has to differ in its numbers of σ, π, δ or φ electrons, or of doubly filled orbitals.", "values": [{"distance_Å": 0.15, "screening": 0.356, "electrons": "18 σ, 16 π, 4 δ", "spin": 0, "S²": 0.0, "highest_filled_level_eV": -7.6, "dipole_D": 0.02, "starts_tried": 9}, {"distance_Å": 0.2, "screening": 0.272, "electrons": "18 σ, 16 π, 4 δ", "spin": 0, "S²": 0.0, "highest_filled_level_eV": -6.14, "dipole_D": 0.15, "next_configuration_eV": 0.65, "starts_tried": 12}, {"distance_Å": 0.25, "screening": 0.218, "electrons": "18 σ, 16 π, 4 δ", "spin": 0, "S²": 0.0, "highest_filled_level_eV": -4.93, "dipole_D": -1.47, "next_configuration_eV": 0.74, "starts_tried": 8}, {"distance_Å": 0.3, "screening": 0.176, "electrons": "19 σ, 15 π, 4 δ", "spin": 2, "S²": 2.0, "highest_filled_level_eV": -4.11, "dipole_D": 0.79, "next_configuration_eV": 0.79, "starts_tried": 18}, {"distance_Å": 0.35, "screening": 0.14, "electrons": "18 σ, 16 π, 4 δ", "spin": 0, "S²": 0.0, "highest_filled_level_eV": -2.85, "dipole_D": 7.46, "spin_in_other_methods": {"PBE0": 2, "Hartree–Fock": 2}, "next_configuration_eV": 0.02, "starts_tried": 14}, {"distance_Å": 0.4, "screening": 0.113, "electrons": "18 σ, 16 π, 4 δ", "spin": 0, "S²": 0.0, "highest_filled_level_eV": -3.28, "dipole_D": 7.5, "spin_in_other_methods": {"Hartree–Fock": 2}, "next_configuration_eV": 0.56, "starts_tried": 10}, {"distance_Å": 0.45, "screening": 0.0924, "electrons": "18 σ, 16 π, 4 δ", "spin": 0, "S²": 0.0, "highest_filled_level_eV": -3.9, "dipole_D": 7.41, "spin_in_other_methods": {"Hartree–Fock": 2}, "next_configuration_eV": 0.75, "starts_tried": 11}, {"distance_Å": 0.5, "screening": 0.077, "electrons": "18 σ, 16 π, 4 δ", "spin": 0, "S²": 1.09, "highest_filled_level_eV": -4.51, "dipole_D": 3.89, "spin_in_other_methods": {"Hartree–Fock": 2}, "next_configuration_eV": 0.27, "starts_tried": 15}, {"distance_Å": 0.6, "screening": 0.0553, "electrons": "18 σ, 16 π, 4 δ", "spin": 4, "S²": 6.01, "highest_filled_level_eV": -5.28, "dipole_D": 2.96, "starts_tried": 13}, {"distance_Å": 0.7, "screening": 0.0412, "electrons": "18 σ, 16 π, 4 δ", "spin": 0, "S²": 1.59, "highest_filled_level_eV": -5.25, "dipole_D": 2.31, "next_configuration_eV": 0.75, "starts_tried": 25}, {"distance_Å": 0.8, "screening": 0.0295, "electrons": "18 σ, 18 π, 2 δ", "spin": 4, "S²": 6.01, "highest_filled_level_eV": -4.69, "dipole_D": 1.53, "spin_in_other_methods": {"LDA": 0, "MP2": 0}, "next_configuration_eV": 0.22, "starts_tried": 25}, {"distance_Å": 0.9, "screening": 0.0201, "electrons": "19 σ, 17 π, 2 δ", "spin": 4, "S²": 6.0, "highest_filled_level_eV": -3.72, "dipole_D": 1.79, "next_configuration_eV": 0.79, "starts_tried": 18}, {"distance_Å": 1.0, "screening": 0.0137, "electrons": "19 σ, 17 π, 2 δ", "spin": 4, "S²": 6.0, "highest_filled_level_eV": -3.28, "dipole_D": 1.7, "spin_in_other_methods": {"LDA": 2, "ωB97M-V": 2}, "next_configuration_eV": 0.3, "starts_tried": 22}, {"distance_Å": 1.1, "screening": 0.00953, "electrons": "20 σ, 16 π, 2 δ", "spin": 2, "S²": 2.18, "highest_filled_level_eV": -2.95, "dipole_D": 1.28, "spin_in_other_methods": {"Hartree–Fock": 4, "MP2": 0}, "next_configuration_eV": 0.05, "starts_tried": 23}, {"distance_Å": 1.2, "screening": 0.00662, "electrons": "20 σ, 16 π, 2 δ", "spin": 4, "S²": 6.01, "highest_filled_level_eV": -3.05, "dipole_D": -0.17, "spin_in_other_methods": {"LDA": 2, "PBE0": 2, "ωB97M-V": 2, "MP2": 2, "CCSD(T)": 2}, "next_configuration_eV": 0.18, "starts_tried": 40}, {"distance_Å": 1.3, "screening": 0.00443, "electrons": "21 σ, 16 π, 1 δ", "spin": 2, "S²": 2.02, "highest_filled_level_eV": -3.36, "dipole_D": 0.62, "spin_in_other_methods": {"LDA": 0, "PBE0": 0, "ωB97M-V": 0, "Hartree–Fock": 0, "MP2": 0, "CCSD(T)": 0}, "next_configuration_eV": 0.26, "starts_tried": 32}, {"distance_Å": 1.4, "screening": 0.00257, "electrons": "21 σ, 16 π, 1 δ", "spin": 2, "S²": 2.01, "highest_filled_level_eV": -3.32, "dipole_D": 1.61, "spin_in_other_methods": {"LDA": 0, "PBE0": 0, "ωB97M-V": 0, "Hartree–Fock": 0, "MP2": 0, "CCSD(T)": 0}, "next_configuration_eV": 0.23, "starts_tried": 27}, {"distance_Å": 1.5, "screening": 0.00113, "electrons": "21 σ, 16 π, 1 δ", "spin": 2, "S²": 2.01, "highest_filled_level_eV": -3.42, "dipole_D": 2.28, "spin_in_other_methods": {"LDA": 0, "PBE0": 0, "ωB97M-V": 0, "MP2": 0, "CCSD(T)": 0}, "next_configuration_eV": 0.36, "starts_tried": 27}, {"distance_Å": 1.6, "screening": 3.17e-05, "electrons": "21 σ, 16 π, 1 δ", "spin": 2, "S²": 2.01, "highest_filled_level_eV": -3.64, "dipole_D": 2.8, "spin_in_other_methods": {"LDA": 0, "ωB97M-V": 0, "MP2": 0, "CCSD(T)": 0}, "next_configuration_eV": 0.56, "starts_tried": 26}, {"distance_Å": 1.8, "screening": -0.00138, "electrons": "21 σ, 16 π, 1 δ", "spin": 2, "S²": 2.02, "highest_filled_level_eV": -4.23, "dipole_D": 3.8, "spin_in_other_methods": {"MP2": 0}, "next_configuration_eV": 0.99, "starts_tried": 26}]}, "convergence_with_the_basis": [{"distance_Å": 0.3, "r²SCAN_eV": {"double_zeta": 2994.4, "triple_zeta": 2967.2, "quadruple_zeta": 2965.6}, "triple_over_quadruple_in_%": 0.1}, {"distance_Å": 0.7, "r²SCAN_eV": {"double_zeta": 303.2, "triple_zeta": 298.2, "quadruple_zeta": 297.8}, "triple_over_quadruple_in_%": 0.1}, {"distance_Å": 1.2, "r²SCAN_eV": {"double_zeta": 28.42, "triple_zeta": 27.97, "quadruple_zeta": 27.91}, "triple_over_quadruple_in_%": 0.2}, {"distance_Å": 1.5, "r²SCAN_eV": {"double_zeta": 3.885, "triple_zeta": 3.824, "quadruple_zeta": 3.825}, "triple_over_quadruple_in_%": 0.0}], "against_VASP": {"about": "How close VASP's PAW files can come. These are other runs than those above: r²SCAN without spin and with Fermi smearing of 0.3 eV, for the pair and its atoms, so that both codes treat spin and occupations alike. The values are free energies. VASP had its PBE-made files, a cubic box of 11 Å and the stated cutoff. Its error is against PySCF with all electrons, and includes those of its frozen cores, its overlapping spheres, its cutoff and its box, and that of PySCF's basis. The box's reached 3.5% in tests with Cs, at 3 eV. VASP's error is given as a percentage only where the all-electron repulsion is over 3 eV. A null is a run that didn't converge or finish, as VASP's may not where its spheres overlap far.", "values": [{"distance_Å": 0.8, "all_electrons_eV": 185.3, "VASP_eV": {"S and Ti at 400 eV": 75.43, "S and Ti_pv at 400 eV": 102.2, "S_h and Ti_sv_GW at 900 eV": 153.6}, "error_in_%": {"S and Ti at 400 eV": -59.3, "S and Ti_pv at 400 eV": -44.9, "S_h and Ti_sv_GW at 900 eV": -17.1}}, {"distance_Å": 0.9, "all_electrons_eV": 112.6, "VASP_eV": {"S and Ti at 400 eV": 57.78, "S and Ti_pv at 400 eV": 67.19, "S_h and Ti_sv_GW at 900 eV": 97.88}, "error_in_%": {"S and Ti at 400 eV": -48.7, "S and Ti_pv at 400 eV": -40.3, "S_h and Ti_sv_GW at 900 eV": -13.1}}, {"distance_Å": 1.0, "all_electrons_eV": 68.42, "VASP_eV": {"S and Ti at 400 eV": 44.85, "S and Ti_pv at 400 eV": 46.06, "S_h and Ti_sv_GW at 900 eV": 62.38}, "error_in_%": {"S and Ti at 400 eV": -34.5, "S and Ti_pv at 400 eV": -32.7, "S_h and Ti_sv_GW at 900 eV": -8.8}}, {"distance_Å": 1.1, "all_electrons_eV": 42.52, "VASP_eV": {"S and Ti at 400 eV": 34.68, "S and Ti_pv at 400 eV": 32.45, "S_h and Ti_sv_GW at 900 eV": 40.2}, "error_in_%": {"S and Ti at 400 eV": -18.4, "S and Ti_pv at 400 eV": -23.7, "S_h and Ti_sv_GW at 900 eV": -5.5}}, {"distance_Å": 1.2, "all_electrons_eV": 26.81, "VASP_eV": {"S and Ti at 400 eV": 26.04, "S and Ti_pv at 400 eV": 22.7, "S_h and Ti_sv_GW at 900 eV": 25.89}, "error_in_%": {"S and Ti at 400 eV": -2.9, "S and Ti_pv at 400 eV": -15.3, "S_h and Ti_sv_GW at 900 eV": -3.4}}, {"distance_Å": 1.3, "all_electrons_eV": 15.71, "VASP_eV": {"S and Ti at 400 eV": 17.73, "S and Ti_pv at 400 eV": 14.62, "S_h and Ti_sv_GW at 900 eV": 15.38}, "error_in_%": {"S and Ti at 400 eV": 12.8, "S and Ti_pv at 400 eV": -7.0, "S_h and Ti_sv_GW at 900 eV": -2.1}}, {"distance_Å": 1.4, "all_electrons_eV": 7.817, "VASP_eV": {"S and Ti at 400 eV": 10.27, "S and Ti_pv at 400 eV": 7.911, "S_h and Ti_sv_GW at 900 eV": 7.674}, "error_in_%": {"S and Ti at 400 eV": 31.3, "S and Ti_pv at 400 eV": 1.2, "S_h and Ti_sv_GW at 900 eV": -1.8}}, {"distance_Å": 1.5, "all_electrons_eV": 2.432, "VASP_eV": {"S and Ti at 400 eV": 4.344, "S and Ti_pv at 400 eV": 2.779, "S_h and Ti_sv_GW at 900 eV": 2.349}}, {"distance_Å": 1.6, "all_electrons_eV": -1.172, "VASP_eV": {"S and Ti at 400 eV": 0.06, "S and Ti_pv at 400 eV": -0.879, "S_h and Ti_sv_GW at 900 eV": -1.227}}, {"distance_Å": 1.8, "all_electrons_eV": -4.921, "VASP_eV": {"S and Ti at 400 eV": -4.558, "S and Ti_pv at 400 eV": -4.797, "S_h and Ti_sv_GW at 900 eV": -4.947}}, {"distance_Å": 2.0, "all_electrons_eV": -6.013, "VASP_eV": {"S and Ti at 400 eV": -5.942, "S and Ti_pv at 400 eV": -5.958, "S_h and Ti_sv_GW at 900 eV": -6.022}}]}, "run_times": ["a free atom's levels in PySCF, in r²SCAN and then Hartree–Fock, to choose its frozen core, 2 runs (1 atoms): 3 to 5 s each on 16 vCPUs (AMD EPYC).", "all-electron runs of a free atom in PySCF: a search of its configurations in r²SCAN, and then LDA, PBE0, ωB97M-V, Hartree–Fock, MP2 and CCSD(T), 2 runs (1 atoms): 21 to 78 s each on 16 vCPUs (AMD EPYC).", "all-electron runs of the pair at each distance in PySCF: a search of its configurations in r²SCAN, and then LDA, PBE0, ωB97M-V, Hartree–Fock, MP2 and CCSD(T) (2 atoms): 4,697 s on 16 vCPUs (AMD EPYC).", "a search of the pair's configurations, in all-electron Hartree–Fock in PySCF (2 atoms): 460 s on 16 vCPUs (Intel Xeon).", "all-electron runs of a free atom in PySCF, from each high-spin filling of its s and d orbitals: r²SCAN, LDA, PBE0, ωB97M-V, Hartree–Fock, MP2 and CCSD(T) (1 atoms): 122 s on 16 vCPUs (Intel Xeon).", "all-electron r²SCAN single points without spin in PySCF, of the pair and its atoms (2 atoms): 88 s on 16 vCPUs (AMD EPYC)."]}